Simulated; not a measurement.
{"formula": "K2TlTaO4", "space_group": "Fmm2", "property": "band gap", "method": {"name": "HSE06, without phonons or spin–orbit coupling, but for the values that name the coupling", "program": "dft"}, "notes": ["The change that spin–orbit coupling makes to the gap is from HSE06 made self-consistent with it.", "Coordinates of k are in the reciprocal axes of the conventional cell."], "values": {"band_gap_eV": 4.03, "gap_type": "indirect", "valence_top_at": "zone-boundary point k = (1, 0, 0)", "conduction_bottom_at": "zone-boundary point k = (0, 0, 1)", "least_direct_gap_eV": 4.43, "least_direct_gap_at": "zone-boundary point k = (0.5, 0.5, 0.5)", "band_gap_with_spin_orbit_eV": 3.79, "least_direct_gap_with_spin_orbit_eV": 4.17}, "structure": {"cell": {"a": 7.451, "b": 8.479, "c": 10.922}, "sites": [["K", "8b", 0.25, 0.25, 0], ["Tl", "4a", 0, 0, 0.227], ["Ta", "4a", 0, 0, 0.7574], ["O", "8c", 0, 0.1777, 0.6596], ["O", "8d", 0.2052, 0, 0.8562]], "relaxed_in": "r²SCAN", "starting_structure": "a calculated one from the Alexandria database"}, "ground_state": {"method": "r²SCAN", "program": "dft", "energy_above_hull_meV_per_atom": 93, "band_gap_eV": 3.33, "band_gap_with_spin_orbit_eV": 3.08, "magnetic_order": "none"}, "notes_on_the_results": {"on_the_method": {"known_error": "In our tests on 35 oxides of early transition metals to which it gave over 4 eV, HSE06's gap was always wider than the measured one, mostly an edge of absorption, by 1.0 eV on average."}}, "run_times": {"this_property": ["HSE06 single point with band energies, 2 runs (8 atoms): 8 s (32 k-points, bands at 2 k-points) and 15 s (3×3×3 k-mesh, bands at 4 k-points) on 16 vCPUs (Intel Xeon).", "HSE06+SOC single point with band energies (8 atoms, 3×3×3 k-mesh, bands at 4 k-points): 88 s on 16 vCPUs (Intel Xeon).", "Together these used 30 vCPU-minutes."]}}